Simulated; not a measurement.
{"formula": "RbPbScCl6", "space_group": "P-31c", "property": "effective masses", "method": {"name": "r²SCAN+rVV10 without spin–orbit coupling or phonons, as the bare bands' conductivity masses, averaged over each edge's carriers at 300 K", "program": "The DFT code and BoltzTraP2 26.3.1"}, "notes": ["A carrier's mass is the harmonic mean over directions.", "The distance to the next band is the least at one k-point, among the states within 0.1 eV of the edge.", "A density-of-states mass gives the effective density of states at 300 K, and can lie under the conductivity mass where a band isn't parabolic.", "Spin–orbit coupling on its heavy atoms can change the masses markedly.", "Values are capped at 50 mₑ. A heavier mass is only rough, and the interpolation's noise can make it far too light.", "Coordinates of k are in the reciprocal axes of the conventional cell.", "The remaining notes are on the crystal's structure and ground state.", "The gap of a halide in r²SCAN+rVV10 is typically 25 to 35% too narrow, by our tests.", "With spin–orbit coupling a gap in r²SCAN+rVV10 is usually too narrow, so it needn't be nearer the real one than the gap without."], "caution": "Some of these results are doubtful; see the notes after them.", "values": {"electron_mass_mₑ": "over 50", "electron_masses_by_direction_mₑ": {"in the ab plane": "over 50", "along c": "over 50"}, "electron_density_of_states_mass_mₑ": 35, "effective_density_of_conduction_states_at_300_K_per_cm3": 5.3e+21, "conduction_bottom_at": "near k = (0.2, 0.2, 0)", "distance_to_the_next_conduction_band_eV": 0.0, "hole_mass_mₑ": 14, "hole_masses_by_direction_mₑ": {"in the ab plane": 11, "along c": 28}, "hole_density_of_states_mass_mₑ": 20, "effective_density_of_valence_states_at_300_K_per_cm3": 2.3e+21, "valence_top_at": "near k = (0.2, 0.2, 0)", "distance_to_the_next_valence_band_eV": 0.0}, "structure": {"cell": {"a": 7.131, "c": 13.092}, "sites": [["Rb", "2b", 0, 0, 0], ["Pb", "2c", "1/3", "2/3", 0.25], ["Sc", "2d", "2/3", "1/3", 0.25], ["Cl", "12i", 0.0404, 0.3928, 0.6383]], "relaxed_in": "r²SCAN+rVV10", "starting_structure": "a calculated one from the Alexandria database"}, "ground_state": {"method": "r²SCAN+rVV10", "program": "dft", "energy_above_hull_meV_per_atom": 46, "magnetic_order": "none"}, "notes_on_the_results": {"notes": ["Electrons, whose edge lies at a point near k = (0.2, 0.2, 0): 56 mₑ in the ab plane and 72 along c, with a harmonic mean of 61. Their density-of-states mass, with all bands and valleys, is 35.3 mₑ. At the edge's own wavevector, the next band lies 0.01 eV higher. Among the states within 0.1 eV of the edge, that vertical distance falls to zero.", "HSE06 puts the conduction bottom near k = (0.26, 0.25, 0.03), so the electrons' masses may differ from these.", "HSE06 puts the valence top near k = (0.26, 0.25, 0.03), so the holes' masses may differ from these.", "A check of the slopes at some points suggests that the interpolation makes the electrons about 13% too heavy."], "on_the_method": {"known_error": "We have no test on bands as narrow as its electrons' and holes', whose masses depend strongly on the functional, and whose real carriers often hop as small polarons."}}, "run_times": {"this_property": ["r²SCAN+rVV10 single point with band energies, 4 runs (18 atoms, 32 k-points): from 7 s (bands at 24 k-points) to 80 s (bands at 320 k-points) on 16 vCPUs, summing to 2.2 min.", "r²SCAN+rVV10 single point with band energies (18 atoms, 32 k-points, bands at 2 k-points): 20 s on 4 vCPUs (Intel Xeon).", "BoltzTraP2, band interpolation and Boltzmann transport (18 atoms, 8 bands, 63 irreducible k-points): 3 s on 4 vCPUs (AMD EPYC).", "Together these used 37 vCPU-minutes."]}}